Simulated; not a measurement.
{"formula": "C7H7NO6Sr", "space_group": "P-1", "property": "band gap", "method": {"name": "HSE06, without phonons or spin–orbit coupling, but for the values that name the coupling", "program": "dft"}, "notes": ["Coordinates of k are in the reciprocal axes of the conventional cell."], "values": {"band_gap_eV": 4.77, "gap_type": "indirect", "valence_top_at": "zone-boundary point k = (0, 0, 0.5)", "conduction_bottom_at": "zone-boundary point k = (0, 0.5, −0.5)", "least_direct_gap_eV": 4.82, "least_direct_gap_at": "zone-boundary point k = (0, 0.5, −0.5)", "band_gap_with_spin_orbit_eV": 4.77}, "structure": {"cell": {"a": 7.656, "b": 7.966, "c": 8.036, "alpha": 88.43, "beta": 71.37, "gamma": 72.68}, "sites": [["Sr", "2i", 0.1929, 0.151, 0.369], ["C", "2i", 0.1304, 0.872, 0.1738], ["C", "2i", 0.1762, 0.6948, 0.0844], ["C", "2i", 0.1825, 0.6757, 0.9114], ["C", "2i", 0.2108, 0.4854, 0.6554], ["C", "2i", 0.211, 0.5436, 0.1752], ["C", "2i", 0.2239, 0.5077, 0.8353], ["C", "2i", 0.2608, 0.3639, 0.9358], ["O", "2i", 0.0275, 0.9023, 0.3335], ["O", "2i", 0.1325, 0.6229, 0.5915], ["O", "2i", 0.201, 0.9846, 0.0864], ["O", "2i", 0.2743, 0.3331, 0.5788], ["O", "2i", 0.3518, 0.8509, 0.4703], ["O", "2i", 0.4445, 0.9351, 0.7574], ["N", "2i", 0.2533, 0.3809, 0.1033], ["H", "2i", 0.1478, 0.7902, 0.8385], ["H", "2i", 0.2021, 0.5553, 0.3124], ["H", "2i", 0.2924, 0.2313, 0.8803], ["H", "2i", 0.2794, 0.7664, 0.5071], ["H", "2i", 0.3558, 0.9411, 0.8785], ["H", "2i", 0.3782, 0.9192, 0.6766], ["H", "2i", 0.4899, 0.7836, 0.4284]], "relaxed_in": "r²SCAN+rVV10", "starting_structure": "a measured one from the Crystallography Open Database"}, "ground_state": {"method": "r²SCAN+rVV10", "program": "dft", "energy_above_hull_meV_per_atom": 145, "band_gap_eV": 3.67, "magnetic_order": "none"}, "notes_on_the_results": {"notes": ["Spin–orbit coupling doesn't change the gap in r²SCAN on this structure, and so is taken not to change HSE06's."], "on_the_method": {"known_error": "In our tests on crystals other than halides to which it gave 4 to 6 eV, HSE06 missed 14 measured band gaps by 0.4 eV on average, nearly always too narrow, and 28 edges of absorption by as much, either way."}}, "run_times": {"this_property": ["HSE06 single point with band energies (44 atoms, 12 k-points, bands at 9 k-points): 35 s on 16 vCPUs (AMD EPYC).", "r²SCAN single point, 2 runs (44 atoms): 8 s (3×3×3 k-mesh) and 19 s (96 k-points) on 16 vCPUs (AMD EPYC).", "r²SCAN single point with band energies, 3 runs (44 atoms, 3×3×3 k-mesh): from 11 s (bands at 15 k-points) to 22 s (bands at 124 k-points) on 16 vCPUs (AMD EPYC), summing to 50 s.", "r²SCAN+SOC single point with band energies (44 atoms, 3×3×3 k-mesh, with a search for the band edges over many further k-points): 24 s on 16 vCPUs (AMD EPYC).", "Together these used 36 vCPU-minutes.", "Of these, the runs added for a study of the band edges with spin–orbit coupling (methods run: r²SCAN, r²SCAN+SOC) used 27 vCPU-minutes.", "A calculation may also rest on runs that weren't added for it."]}}